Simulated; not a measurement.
{"formula": "Ca3Rh4P4", "space_group": "I-43m", "property": "plasma frequency and Fermi velocity", "method": {"name": "r²SCAN", "program": "The DFT code and BoltzTraP2 26.3.1", "known_error": "In our tests on 28 metals, its plasma frequencies missed the measured ones by 13% in the median and were mostly too high, most of all in the magnets Fe and FeSn, at 1.7 and 2.6 times the measured."}, "notes": ["BoltzTraP2 interpolated the bands from 56 irreducible k-points. The sums over the Fermi surface are at 300 K, without spin–orbit coupling. The plasma frequency is Drude's, unscreened. All electrons are taken to have one mean free path λ, which isn't calculated. Correlations that make electrons heavier are left out."], "caution": "The crystal's structure or ground state is in some doubt; see the notes after the results.", "values": {"plasma_frequency_eV": 3.02, "rms_fermi_velocity_1e5_m_per_s": 3.08, "resistivity_times_mean_free_path_1e-16_ohm_m2": 18.5}, "structure": {"cell": {"a": 7.33}, "sites": [["Ca", "6b", 0, 0.5, 0.5], ["Rh", "8c", 0.1456, 0.1456, 0.1456], ["P", "8c", 0.3207, 0.3207, 0.3207]], "relaxed_in": "r²SCAN", "starting_structure": "a calculated one from the Alexandria database"}, "ground_state": {"method": "r²SCAN", "program": "dft", "energy_above_hull_meV_per_atom": 96, "magnetic_order": "none"}, "notes_on_the_results": {"notes": ["On their own k-mesh, these sums have 0.66 states per eV and atom at the Fermi level.", "The remaining notes are on the crystal's structure and ground state.", "Another structure of this formula, one built by analogy with a form of Nd₃Rh₄P₄, in space group Immm, lies 87 meV per atom below the crystal."]}, "run_times": {"this_property": ["r²SCAN single point with band energies, 2 runs (11 atoms, 6×6×6 k-mesh): 15 s (bands at 29 k-points) and 21 s (bands at 56 k-points) on 4 vCPUs (Intel Xeon).", "r²SCAN single point with band energies (11 atoms, 6×6×6 k-mesh, bands at 320 k-points): 28 s on 16 vCPUs (Intel Xeon).", "BoltzTraP2, band interpolation and Boltzmann transport, 2 runs (11 atoms, 5 bands): 4 s (29 irreducible k-points) and 4 s (56 irreducible k-points) on 4 vCPUs (AMD EPYC).", "Together these used 10 vCPU-minutes."]}}